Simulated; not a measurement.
{"material": "LaScO₃/LaInO₃ on PbZrO₃(001)", "family": "junctions of perovskite oxides", "design": {"substrate": "PbZrO3", "face": "001", "first": "LaScO3", "second": "LaInO3"}, "junction": "LaScO₃/LaInO₃ on PbZrO₃(001)", "structure": "perovskite", "substrate": "PbZrO₃", "face": "(001)", "method": {"program": "dft", "version": "0.2.0 for most permittivities and relaxations of superlattices", "settings": "PAW at 520 eV. Each layer is relaxed in r²SCAN as a strained bulk crystal. Its band edges are those of a dielectric-dependent hybrid, which is PBE0 with its share of exact exchange set once to the inverse of the layer's electronic permittivity in r²SCAN. r²SCAN adds the shifts from a finer k-mesh and from spin–orbit coupling. The potentials at the atoms of an r²SCAN superlattice line up the two layers, whose middles are held while the interfaces relax, and the barriers are the mean of its two interfaces'."}, "check_against_measurements": {"summary": "The barrier for holes was compared with five measured junctions (Schafranek et al., 2011; Treske et al., 2015; Baniecki et al., 2017; Kim et al., 2019; Hoffmann et al., 2026), which are too few for a verdict. Two of the five are photoemission values that their authors think 0.3 and 0.4 eV too small, and two more junctions were left out since laboratories disagree. Its mean error was 0.58 eV in a value, more than the measured values' mean size of 0.34 eV, and 0.43 eV in a change between two junctions, which beats predicting no change (0.73 eV) only through one of the five. Two barriers calculated as 1.1 eV were measured as 0.16 and 0.30 eV, and one calculated as −0.54 eV as 0.15 eV. HSE06, which hadn't been chosen beforehand, did better on the same five, with 0.37 eV in a value and 0.16 eV in a change. The barrier for electrons did worse than predicting no change, with a mean error of 1.2 eV on six junctions, whose values were derived from valence offsets and gaps, or from tunnelling fits that their authors call underestimates (Kim et al., 2017 and 2019; Cho et al., 2021). Alloys and the gaps are unchecked.", "properties": {"barrier for holes": {"bar": "missed, with too few cases, an error in a change of 0.43 eV, against a bar of 0.35 and 0.73 for predicting no change, and an error in a value of 0.58 eV, against a bar of 0.17", "least_change_taken_as_resolved": "0.75 eV"}}, "failed": {"barrier for electrons": "an error in a change of 0.83 eV, against a bar of 0.13 and 0.27 for predicting no change"}}, "warnings": "An alloy is one small ordered cell, the interfaces are undoped, and the atoms don't vibrate. Whether a layer could be grown, or would relax its strain, separate or take another structure, is untested. Each bulk layer keeps a centre of inversion, so a ferroelectric is calculated unpolarised. The superlattice's free planes can polarise. In five junctions with a titanate, barring their moves in the plane changed the r²SCAN line-up by up to 0.05 eV. Relaxed in the DFT code's r²SCAN, eleven alloys' lattice constants lay from 0.1% below to 0.8% above the interpolated ones, so an alloy's strains can be out by that much. Two B cations in equal amounts are in rock-salt order, whose gap may be far from a random alloy's. The layers share an AO plane at one interface and a BO₂ plane at the other, and the barriers are the mean of the two. Those planes leave no charge even where the cations' valences differ, so any electron gas is left out.", "definitions": "The barrier for electrons is the second layer's conduction edge less the first's, and that for holes is the first's valence edge less the second's. Of the four methods, the last is the result, and the only one that the check against measurements speaks of. The substrate only sets the lattice in the plane. Strain is positive under tension, against a lattice that in an alloy is interpolated linearly between calculated ones.", "barriers_from_the_first_layer_into_the_second_eV": {"r²SCAN": {"electrons": -0.738, "holes": -0.101}, "HSE06": {"electrons": -1.215, "holes": -0.14}, "dielectric-dependent hybrid": {"electrons": -1.176, "holes": -0.095}, "that hybrid with spin–orbit coupling": {"electrons": -1.18, "holes": -0.086}}, "calculated_alignment": "between straddling and staggered, as one barrier is under 0.1 eV", "layers": [{"material": "LaScO₃", "is_an_ordered_model_of_an_alloy": false, "strains_along_the_cell_vectors_in_the_plane_percent": [1.97, 1.97], "principal_strains_in_the_plane_percent": [1.97, 1.97], "strain_along_the_growth_percent": -1.61, "mean_bonds_A": {"Sc–O": 2.124}, "mean_B_O_B_angles_degrees": {"in the plane": 149.8, "across the plane": 145.1}, "electronic_permittivity_r2scan": 4.63, "share_of_exact_exchange": 0.216, "orbitals_of_the_edges_r2scan": {"valence": {"O 2p": 0.976, "La 5p": 0.006, "La 5d": 0.009}, "conduction": {"O 2p": 0.02, "Sc 3d": 0.629, "La 5d": 0.094, "La 4f": 0.256}}, "gap_eV": {"r²SCAN": 4.316, "HSE06": 5.646, "dielectric-dependent hybrid": 6.043, "that hybrid with spin–orbit coupling": 6.038}, "structure_before_relaxing_A": {"symbols": ["O", "O", "O", "O", "O", "O", "O", "O", "O", "O", "O", "O", "Sc", "Sc", "Sc", "Sc", "La", "La", "La", "La"], "cell": [[5.846, 0.0, 0.0], [0.0, 5.846, 0.0], [0.0, 0.0, 8.012611]], "positions": [[1.31535, 1.60765, -0.200332], [4.23835, 1.31535, 0.200332], [1.60765, 4.53065, -0.200332], [4.53065, 4.23835, 0.200332], [0.292275, 0.0, 2.003153], [2.630725, 2.923, 2.003153], [1.31535, 1.60765, 4.206638], [4.23835, 1.31535, 3.805973], [1.60765, 4.53065, 4.206638], [4.53065, 4.23835, 3.805973], [-0.292275, 0.0, 6.009458], [3.215275, 2.923, 6.009458], [0.0, 0.0, 0.0], [2.923, 2.923, 0.0], [0.0, 0.0, 4.006305], [2.923, 2.923, 4.006305], [2.923, 0.0, 2.003153], [0.0, 2.923, 2.003153], [2.923, 0.0, 6.009458], [0.0, 2.923, 6.009458]]}, "structure_after_relaxing_A": {"symbols": ["O", "O", "O", "O", "O", "O", "O", "O", "O", "O", "O", "O", "Sc", "Sc", "Sc", "Sc", "La", "La", "La", "La"], "cell": [[5.846, 0.0, 0.0], [0.0, 5.846, 0.0], [0.0, 0.0, 7.976553]], "positions": [[1.203267, 1.731593, 7.561312], [4.126267, 1.191407, 0.415241], [1.719733, 4.654593, 7.561312], [4.642733, 4.114407, 0.415241], [0.592201, 0.203956, 1.994138], [2.330799, 3.126956, 1.994138], [1.203267, 1.731593, 4.403517], [4.126267, 1.191407, 3.573036], [1.719733, 4.654593, 4.403517], [4.642733, 4.114407, 3.573036], [5.253799, -0.203956, 5.982415], [3.515201, 2.719044, 5.982415], [0.0, 0.0, -0.0], [2.923, 2.923, -0.0], [0.0, 0.0, 3.988277], [2.923, 2.923, 3.988277], [2.96882, -0.24812, 1.994138], [-0.04582, 2.67488, 1.994138], [2.87718, 0.24812, 5.982415], [0.04582, 3.17112, 5.982415]]}}, {"material": "LaInO₃", "is_an_ordered_model_of_an_alloy": false, "strains_along_the_cell_vectors_in_the_plane_percent": [0.12, 0.12], "principal_strains_in_the_plane_percent": [0.12, 0.12], "strain_along_the_growth_percent": -0.16, "mean_bonds_A": {"In–O": 2.17}, "mean_B_O_B_angles_degrees": {"in the plane": 145.2, "across the plane": 142.1}, "electronic_permittivity_r2scan": 4.48, "share_of_exact_exchange": 0.223, "orbitals_of_the_edges_r2scan": {"valence": {"O 2p": 0.938, "In 4d": 0.052, "La 4f": 0.008}, "conduction": {"O 2s": 0.246, "O 2p": 0.161, "In 5s": 0.341, "La 5s": 0.021, "La 6s": 0.221, "La 4f": 0.008}}, "gap_eV": {"r²SCAN": 3.477, "HSE06": 4.291, "dielectric-dependent hybrid": 4.772, "that hybrid with spin–orbit coupling": 4.772}, "structure_before_relaxing_A": {"symbols": ["O", "O", "O", "O", "O", "O", "O", "O", "O", "O", "O", "O", "In", "In", "In", "In", "La", "La", "La", "La"], "cell": [[5.846, 0.0, 0.0], [0.0, 5.846, 0.0], [0.0, 0.0, 8.251066]], "positions": [[1.31535, 1.60765, -0.206291], [4.23835, 1.31535, 0.206291], [1.60765, 4.53065, -0.206291], [4.53065, 4.23835, 0.206291], [0.292279, 0.0, 2.062767], [2.630721, 2.923, 2.062767], [1.31535, 1.60765, 4.331825], [4.23835, 1.31535, 3.919242], [1.60765, 4.53065, 4.331825], [4.53065, 4.23835, 3.919242], [-0.292279, 0.0, 6.1883], [3.215279, 2.923, 6.1883], [0.0, 0.0, 0.0], [2.923, 2.923, 0.0], [0.0, 0.0, 4.125533], [2.923, 2.923, 4.125533], [2.923, 0.0, 2.062767], [0.0, 2.923, 2.062767], [2.923, 0.0, 6.1883], [0.0, 2.923, 6.1883]]}, "structure_after_relaxing_A": {"symbols": ["O", "O", "O", "O", "O", "O", "O", "O", "O", "O", "O", "O", "In", "In", "In", "In", "La", "La", "La", "La"], "cell": [[5.846, 0.0, 0.0], [0.0, 5.846, 0.0], [0.0, 0.0, 8.24399]], "positions": [[1.16485, 1.757434, 7.751357], [4.08785, 1.165566, 0.492633], [1.75815, 4.680434, 7.751357], [4.68115, 4.088566, 0.492633], [0.659799, 0.255237, 2.060998], [2.263201, 3.178237, 2.060998], [1.16485, 1.757434, 4.614628], [4.08785, 1.165566, 3.629362], [1.75815, 4.680434, 4.614628], [4.68115, 4.088566, 3.629362], [5.186201, -0.255237, 6.182993], [3.582799, 2.667763, 6.182993], [0.0, -0.0, -0.0], [2.923, 2.923, -0.0], [-0.0, -0.0, 4.121995], [2.923, 2.923, 4.121995], [2.996478, -0.276243, 2.060998], [-0.073478, 2.646757, 2.060998], [2.849522, 0.276243, 6.182993], [0.073478, 3.199243, 6.182993]]}}], "superlattice": {"thicknesses_A": {"LaInO₃": 22.7, "LaScO₃": 25.9}, "atoms_held": [1, 3, 6, 8, 11, 14, 17, 20, 23, 26, 29, 31, 34, 36, 39, 42, 45, 48, 51, 53, 56, 59, 63, 66, 70, 73, 76, 79, 82, 85, 89, 92, 95, 98, 102, 105, 108, 111, 115, 118], "structure_before_relaxing_A": {"symbols": ["O", "O", "O", "O", "O", "O", "O", "O", "O", "O", "O", "O", "O", "O", "O", "O", "O", "O", "O", "O", "O", "O", "O", "O", "O", "O", "O", "O", "O", "O", "O", "O", "O", "In", "In", "In", "In", "In", "In", "In", "In", "In", "In", "In", "La", "La", "La", "La", "La", "La", "La", "La", "La", "La", "La", "O", "O", "O", "O", "O", "O", "O", "O", "O", "O", "O", "O", "O", "O", "O", "O", "O", "O", "O", "O", "O", "O", "O", "O", "O", "O", "O", "O", "O", "O", "O", "O", "O", "O", "O", "O", "O", "O", "O", "Sc", "Sc", "Sc", "Sc", "Sc", "Sc", "Sc", "Sc", "Sc", "Sc", "Sc", "Sc", "Sc", "La", "La", "La", "La", "La", "La", "La", "La", "La", "La", "La", "La", "La"], "cell": [[5.846, 0.0, 0.0], [0.0, 5.846, 0.0], [0.0, 0.0, 48.59477]], "positions": [[1.16485, 1.757434, 48.102137], [1.16485, 1.757434, 7.751357], [1.16485, 1.757434, 15.995347], [4.08785, 1.165566, 8.736623], [4.08785, 1.165566, 16.980613], [1.75815, 4.680434, 48.102137], [1.75815, 4.680434, 7.751357], [1.75815, 4.680434, 15.995347], [4.68115, 4.088566, 8.736623], [4.68115, 4.088566, 16.980613], [0.659799, 0.255237, 2.060998], [0.659799, 0.255237, 10.304988], [0.659799, 0.255237, 18.548978], [2.263201, 3.178237, 2.060998], [2.263201, 3.178237, 10.304988], [2.263201, 3.178237, 18.548978], [1.16485, 1.757434, 4.614628], [1.16485, 1.757434, 12.858618], [1.16485, 1.757434, 21.102608], [4.08785, 1.165566, 3.629362], [4.08785, 1.165566, 11.873352], [4.08785, 1.165566, 20.117342], [1.75815, 4.680434, 4.614628], [1.75815, 4.680434, 12.858618], [1.75815, 4.680434, 21.102608], [4.68115, 4.088566, 3.629362], [4.68115, 4.088566, 11.873352], [4.68115, 4.088566, 20.117342], [5.186201, 5.590763, 6.182993], [5.186201, 5.590763, 14.426983], [3.582799, 2.667763, 6.182993], [3.582799, 2.667763, 14.426983], [3.582799, 2.667763, 22.670973], [-0.0, -0.0, -0.0], [-0.0, -0.0, 8.24399], [-0.0, -0.0, 16.48798], [2.923, 2.923, 8.24399], [2.923, 2.923, 16.48798], [-0.0, -0.0, 4.121995], [-0.0, -0.0, 12.365985], [-0.0, -0.0, 20.609975], [2.923, 2.923, 4.121995], [2.923, 2.923, 12.365985], [2.923, 2.923, 20.609975], [2.996478, 5.569757, 2.060998], [2.996478, 5.569757, 10.304988], [2.996478, 5.569757, 18.548978], [5.772522, 2.646757, 2.060998], [5.772522, 2.646757, 10.304988], [5.772522, 2.646757, 18.548978], [2.849522, 0.276243, 6.182993], [2.849522, 0.276243, 14.426983], [0.073478, 3.199243, 6.182993], [0.073478, 3.199243, 14.426983], [0.073478, 3.199243, 22.670973], [1.203267, 1.731593, 24.24987], [1.203267, 1.731593, 32.226423], [1.203267, 1.731593, 40.202976], [4.126267, 1.191407, 25.080352], [4.126267, 1.191407, 33.056905], [4.126267, 1.191407, 41.033458], [4.126267, 1.191407, 0.415241], [1.719733, 4.654593, 24.24987], [1.719733, 4.654593, 32.226423], [1.719733, 4.654593, 40.202976], [4.642733, 4.114407, 25.080352], [4.642733, 4.114407, 33.056905], [4.642733, 4.114407, 41.033458], [4.642733, 4.114407, 0.415241], [0.592201, 0.203956, 26.659249], [0.592201, 0.203956, 34.635802], [0.592201, 0.203956, 42.612355], [2.330799, 3.126956, 26.659249], [2.330799, 3.126956, 34.635802], [2.330799, 3.126956, 42.612355], [1.203267, 1.731593, 29.068628], [1.203267, 1.731593, 37.045181], [1.203267, 1.731593, 45.021734], [4.126267, 1.191407, 28.238147], [4.126267, 1.191407, 36.2147], [4.126267, 1.191407, 44.191253], [1.719733, 4.654593, 29.068628], [1.719733, 4.654593, 37.045181], [1.719733, 4.654593, 45.021734], [4.642733, 4.114407, 28.238147], [4.642733, 4.114407, 36.2147], [4.642733, 4.114407, 44.191253], [5.253799, 5.642044, 22.670973], [5.253799, 5.642044, 30.647526], [5.253799, 5.642044, 38.624079], [5.253799, 5.642044, 46.600632], [3.515201, 2.719044, 30.647526], [3.515201, 2.719044, 38.624079], [3.515201, 2.719044, 46.600632], [-0.0, -0.0, 24.665111], [-0.0, -0.0, 32.641664], [-0.0, -0.0, 40.618217], [2.923, 2.923, 24.665111], [2.923, 2.923, 32.641664], [2.923, 2.923, 40.618217], [2.923, 2.923, -0.0], [-0.0, -0.0, 28.653388], [-0.0, -0.0, 36.629941], [-0.0, -0.0, 44.606494], [2.923, 2.923, 28.653388], [2.923, 2.923, 36.629941], [2.923, 2.923, 44.606494], [2.96882, 5.59788, 26.659249], [2.96882, 5.59788, 34.635802], [2.96882, 5.59788, 42.612355], [5.80018, 2.67488, 26.659249], [5.80018, 2.67488, 34.635802], [5.80018, 2.67488, 42.612355], [2.87718, 0.24812, 22.670973], [2.87718, 0.24812, 30.647526], [2.87718, 0.24812, 38.624079], [2.87718, 0.24812, 46.600632], [0.04582, 3.17112, 30.647526], [0.04582, 3.17112, 38.624079], [0.04582, 3.17112, 46.600632]]}, "structure_after_relaxing_A": {"symbols": ["O", "O", "O", "O", "O", "O", "O", "O", "O", "O", "O", "O", "O", "O", "O", "O", "O", "O", "O", "O", "O", "O", "O", "O", "O", "O", "O", "O", "O", "O", "O", "O", "O", "In", "In", "In", "In", "In", "In", "In", "In", "In", "In", "In", "La", "La", "La", "La", "La", "La", "La", "La", "La", "La", "La", "O", "O", "O", "O", "O", "O", "O", "O", "O", "O", "O", "O", "O", "O", "O", "O", "O", "O", "O", "O", "O", "O", "O", "O", "O", "O", "O", "O", "O", "O", "O", "O", "O", "O", "O", "O", "O", "O", "O", "Sc", "Sc", "Sc", "Sc", "Sc", "Sc", "Sc", "Sc", "Sc", "Sc", "Sc", "Sc", "Sc", "La", "La", "La", "La", "La", "La", "La", "La", "La", "La", "La", "La", "La"], "cell": [[5.846, 0.0, 0.0], [0.0, 5.846, 0.0], [0.0, 0.0, 48.59477]], "positions": [[1.208014, 1.768408, 48.184842], [1.16485, 1.757434, 7.751357], [1.16506, 1.756363, 15.994297], [4.08785, 1.165566, 8.736623], [4.087781, 1.165647, 16.983393], [1.768413, 4.642541, 48.169693], [1.75815, 4.680434, 7.751357], [1.75795, 4.679368, 15.994477], [4.68115, 4.088566, 8.736623], [4.681224, 4.088692, 16.983499], [0.653982, 0.243711, 2.077864], [0.659799, 0.255237, 10.304988], [0.659925, 0.254888, 18.548161], [2.290619, 3.160959, 2.040479], [2.263201, 3.178237, 10.304988], [2.263412, 3.177553, 18.548244], [1.162605, 1.761121, 4.610567], [1.16485, 1.757434, 12.858618], [1.16026, 1.760563, 21.100309], [4.087005, 1.165017, 3.630676], [4.08785, 1.165566, 11.873352], [4.08276, 1.157505, 20.126546], [1.759109, 4.681674, 4.611413], [1.75815, 4.680434, 12.858618], [1.764228, 4.684201, 21.099119], [4.682035, 4.090036, 3.619511], [4.68115, 4.088566, 11.873352], [4.687472, 4.080037, 20.127419], [5.184181, 5.58968, 6.185025], [5.186201, 5.590763, 14.426983], [3.582331, 2.668734, 6.18028], [3.582799, 2.667763, 14.426983], [3.54617, 2.697776, 22.674516], [0.005295, -0.005663, 0.037315], [0.0, 0.0, 8.24399], [-0.000283, -0.000201, 16.487859], [2.923, 2.923, 8.24399], [2.923236, 2.922772, 16.487883], [-0.004557, 0.001592, 4.129858], [0.0, 0.0, 12.365985], [0.004152, -0.003529, 20.608615], [2.923709, 2.924451, 4.113621], [2.923, 2.923, 12.365985], [2.91911, 2.919643, 20.608664], [2.997328, 5.573455, 2.058579], [2.996478, 5.569757, 10.304988], [2.996315, 5.56811, 18.551841], [5.787172, 2.653293, 2.054357], [5.772522, 2.646757, 10.304988], [5.772513, 2.644991, 18.551606], [2.847597, 0.278095, 6.180903], [2.849522, 0.276243, 14.426983], [0.073251, 3.198187, 6.182226], [0.073478, 3.199243, 14.426983], [0.059582, 3.185956, 22.671347], [1.206789, 1.731284, 24.247599], [1.203267, 1.731593, 32.226423], [1.203073, 1.731443, 40.202692], [4.132393, 1.200313, 25.090979], [4.126267, 1.191407, 33.056905], [4.125907, 1.190214, 41.032248], [4.07881, 1.198413, 0.485089], [1.718034, 4.654683, 24.248433], [1.719733, 4.654593, 32.226423], [1.719904, 4.653955, 40.204539], [4.638471, 4.122864, 25.089933], [4.642733, 4.114407, 33.056905], [4.642768, 4.113973, 41.033667], [4.638685, 4.072537, 0.473287], [0.591713, 0.204736, 26.657917], [0.592201, 0.203956, 34.635802], [0.592969, 0.204882, 42.612004], [2.332172, 3.127205, 26.657659], [2.330799, 3.126956, 34.635802], [2.331763, 3.124537, 42.616147], [1.202544, 1.733313, 29.067381], [1.203267, 1.731593, 37.045181], [1.204832, 1.72851, 45.029806], [4.125743, 1.191814, 28.240862], [4.126267, 1.191407, 36.2147], [4.129916, 1.196595, 44.186203], [1.720579, 4.656236, 29.066935], [1.719733, 4.654593, 37.045181], [1.718386, 4.653199, 45.019863], [4.643402, 4.11486, 28.240927], [4.642733, 4.114407, 36.2147], [4.639206, 4.11702, 44.187555], [5.224183, 5.621191, 22.674658], [5.254555, 5.642683, 30.647615], [5.253799, 5.642044, 38.624079], [5.232005, 5.627583, 46.584515], [3.514419, 2.71959, 30.647617], [3.515201, 2.719044, 38.624079], [3.523025, 2.708363, 46.617437], [-0.005458, 0.004772, 24.665808], [0.0, 0.0, 32.641664], [-0.00015, 0.000387, 40.617675], [2.928027, 2.928376, 24.665652], [2.923, 2.923, 32.641664], [2.922662, 2.922048, 40.619762], [2.919083, 2.917528, 0.03247], [-0.000122, 0.000906, 28.653186], [0.0, 0.0, 36.629941], [-0.001336, 0.000448, 44.601333], [2.922928, 2.92407, 28.653229], [2.923, 2.923, 36.629941], [2.927008, 2.922983, 44.61369], [2.968483, 5.600914, 26.660838], [2.96882, 5.59788, 34.635802], [2.969461, 5.596117, 42.612365], [5.799915, 2.677315, 26.66069], [5.80018, 2.67488, 34.635802], [5.799834, 2.676095, 42.61291], [2.862464, 0.263733, 22.67135], [2.877638, 0.248608, 30.647558], [2.87718, 0.24812, 38.624079], [2.866267, 0.252413, 46.599897], [0.045368, 3.171495, 30.647476], [0.04582, 3.17112, 38.624079], [0.049132, 3.174795, 46.606033]]}}, "run_times": ["r²SCAN relaxation of a strained layer in the DFT code, 4 runs (20 atoms): 36 to 125 s each on 16 vCPUs (AMD EPYC, Intel Xeon).", "r²SCAN bands and permittivity of a strained layer in the DFT code, 2 runs (20 atoms): 67 to 158 s each on 16 vCPUs (AMD EPYC, Intel Xeon).", "r²SCAN, HSE06, dielectric-dependent hybrid and spin–orbit levels of a strained layer in the DFT code, 2 runs (20 atoms): 120 to 291 s each on 16 vCPUs (AMD EPYC, Intel Xeon).", "r²SCAN relaxation of the superlattice (120 atoms): 385 s on 16 vCPUs (Intel Xeon)."]}